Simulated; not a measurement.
{"formula": "BiSiSe3", "space_group": "R-3", "property": "point defect", "of": {"defect": "I on Se's site"}, "method": {"name": "r²SCAN+rVV10 supercell at one k-point, searched from several starting structures in PBEsol, corrected for its size, and set against HSE06's band edges", "program": "VASP 6.6.1, with our DFT code for the band edges and the permittivity, and pydefect 0.10.1 for the correction"}, "notes": ["Charges from +1 to −1 were calculated, in a supercell of 50 atoms whose images lie 10.4 Å apart. There, at one mean-value k-point, away from Γ, VASP relaxed ten defect structures with PBEsol, and then, with r²SCAN+rVV10, the best at each charge that the defect held. A relaxation stops, often at its first step in the second functional, once it is predicted to gain under 4 meV more in the first or 8 meV in the second, and that gain is counted. One that runs out of steps may have up to 50 meV left. The size correction (after Kumagai and Oba) uses a static permittivity of 7 to 29 by axis.", "I₂ is taken as no richer than at 1000 K and 1 bar, and all else is at 0 K.", "Only the nearest neighbours are listed, so longer bonds may be left out.", "The remaining notes are on the crystal's structure and ground state.", "The ground state's two gaps alone don't show whether spin–orbit coupling has inverted the bands.", "Without spin–orbit coupling, the gap in r²SCAN+rVV10 of a compound of Pb, Bi or Po can be far wider than the real one, as it is in PbTe and Bi₂Te₃.", "With spin–orbit coupling a gap in r²SCAN+rVV10 is usually too narrow, unless the bands are inverted, so it needn't be nearer the real one than the gap without."], "caution": "Some of these results are doubtful; see the notes after them.", "structure": {"cell": {"a": 6.797, "c": 20.546}, "sites": [["Bi", "6c", 0, 0, 0.1671], ["Si", "6c", 0, 0, 0.4442], ["Se", "18f", 0.0018, 0.3207, 0.5908]], "relaxed_in": "r²SCAN+rVV10", "starting_structure": "a guess, made by putting other elements into another crystal's structure, and relaxing or resizing it with learned potentials"}, "values": {"host_band_gap_eV": 1.3, "stable_charges": [1, -1], "further_charges_may_be_stable": true, "transition_levels": [{"charges": "+1/-1", "above_valence_band_eV": 0.96, "below_conduction_band_eV": 0.34}], "formation_energy_with_fermi_level_at_valence_band_top_eV": {"+1": 0.5, "-1": 2.43}, "formation_energy_with_fermi_level_in_mid_gap_eV": 1.15, "growth_for_these_energies": {"favours_the_defect": "most", "chemical_potentials_from_elements_at_0_K_eV": {"I": -1.06, "Se": -0.8}, "in_equilibrium_with": ["elemental Bi", "I₂ gas at 1000 K and 1 bar", "elemental Si"]}}, "ground_state": {"method": "r²SCAN+rVV10", "program": "our DFT code", "energy_above_hull_meV_per_atom": 0, "magnetic_order": "none"}, "notes_on_the_results": {"notes": ["Aligned by the mean electrostatic potential, HSE06's valence-band top lies 0.16 eV below r²SCAN+rVV10's, and its conduction-band bottom 0.10 eV above r²SCAN+rVV10's, whose gap is 1.04 eV with the supercell's settings. These values leave out spin–orbit coupling, which narrows the ground state's gap by 0.52 eV. Unless it is said below, a deep level stays put while those edges move, so its depth changes by that edge's shift.", "The level (+1/−1) takes more than one electron at once, but there the charge 0 lies 0.10 eV higher with its electron self-trapped (and its self-interaction taken out), so near that a negative U isn't shown.", "At a charge of +1, it has 1 Si at 2.55 Å, where Se had 1 Si at 2.29 Å. At a charge of −1, it has 1 Si at 2.49 Å, where Se had 1 Si at 2.29 Å, and lies 0.6 Å off the site.", "The following capture's numbers are only for information, and aren't settled, since one of its two states is never stable. At a charge of 0 the defect can capture a hole from the valence-band top, which frees 1.06 eV. The atoms then move, by 7.6 amu^½ Å in mass-weighted distance, and give 0.75 eV to phonons, so the emission peaks at 0.31 eV. Of that relaxation, 0.12 eV is the correction for the cell's size, mostly for the ions' polarisation beyond it. The motion and its forces are only those within the cell. By the forces that set off that motion, the phonons' mean energy is 14 meV, and so the Huang–Rhys factor is 52. That makes the band 0.25 eV wide at half its height in the cold, and 0.47 eV at 300 K. The two states' parabolas cross 0.03 eV up, which is the classical barrier to capture without light. Any error in HSE06's gap passes into these energies. This capture is at the level (+1/0), 1.06 eV above the valence-band top and 0.24 eV below the conduction-band bottom. That isn't among the levels above, since the state at a charge of 0 misses being stable by 0.10 eV where it comes nearest. In that state the electron traps itself. It is shared by two Bi, which close from 3.85 to 3.30 Å and hold 30% and 15% of its orbital.", "With the Fermi level at the valence-band top, the formation energy is 1.56 eV at a charge of 0. By these runs that charge is never stable."], "on_the_method": {"known_error": "Twenty donors' levels were 0.15 eV from measured ones on average, but the seven deeper than 0.1 eV were 0.4 off and the worst 1.4; formation energies were 0.5 eV off for Schottky and Frenkel pairs, nearly all in halides, and a like calculation of neutral oxygen vacancies was 0.8 eV off."}}, "run_times": {"this_property": ["Our DFT code, r²SCAN single point, 2 runs (10 atoms): 10 s (50 k-points) and 22 s (196 k-points) on 4 vCPUs (Intel Xeon).", "Our DFT code, r²SCAN single point with band energies, 2 runs (10 atoms, 50 k-points): 9 s (bands at 3 k-points) and 19 s (bands at 36 k-points) on 4 vCPUs.", "Our DFT code, HSE06 single point with band energies (10 atoms, 4×4×4 k-mesh, bands at 1 k-point): 2.0 min on 16 vCPUs (Intel Xeon).", "Our DFT code, r²SCAN single point with band energies (10 atoms, 81 k-points, bands at 4 k-points): 10 s on 4 vCPUs (Intel Xeon).", "Our DFT code, r²SCAN DFPT Γ-point phonons, permittivity and Born charges with their ground state (10 atoms, 98 k-points, further k-points of its own for the field's response): 97 s on 16 vCPUs (Intel Xeon).", "pydefect, finite-size charge corrections, 26 runs: 2 to 6 s each on 4 vCPUs, summing to 78 s.", "Its runs, timed or not, include those on the perfect crystal, and any on an element, but not those behind its hull of competing phases."]}}